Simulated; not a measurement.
{"formula": "CaRuF6", "space_group": "R-3", "property": "Bader charges", "method": {"name": "r²SCAN, with Bader's analysis of the density", "program": "our DFT code", "known_error": "In our tests on over 100 crystals, our DFT code's and VASP's mean charges of an element differed by 0.01 e in the median, and by about 0.3 e at most, in perchlorates, where our DFT code's match a calculation with all the electrons."}, "notes": ["A Bader charge is not an oxidation state: in a salt it's usually smaller, and in an alloy it also counts how the atoms share the space.", "Our own script averages the atoms' charges, and gives any maximum of the density on a bond between two like atoms of a non-metal or metalloid to those atoms.", "The remaining notes are on the crystal's structure and ground state.", "r²SCAN can choose the wrong magnetic order, or give one to a crystal that really has none."], "caution": "The crystal's structure or ground state is in some doubt; see the notes after the results.", "structure": {"cell": {"a": 5.289, "c": 14.831}, "sites": [["Ca", "3a", 0, 0, 0], ["Ru", "3b", 0, 0, 0.5], ["F", "18f", -0.0479, 0.3186, 0.9101]], "relaxed_in": "r²SCAN", "starting_structure": "a calculated one from the Open Quantum Materials Database"}, "values": {"mean_charges_e": {"Ca": 1.72, "Ru": 2.25, "F": -0.66}, "mean_basin_volumes_Å3": {"Ca": 12.1, "Ru": 10.5, "F": 16.0}}, "ground_state": {"method": "r²SCAN", "program": "our DFT code", "energy_above_hull_meV_per_atom": 0, "magnetic_order": "ferromagnetic", "kind_of_order_is_decided_in_this_method": false}, "notes_on_the_results": {"notes": ["The remaining notes are on the crystal's structure and ground state.", "The magnetic order is undecided, since the lowest states are too close to rank with confidence.", "A distortion to a lower symmetry strains the crystal by up to 0.8% and shifts atoms by up to 0.03 Å, which is averaged out in the structure that is given.", "Without a U, the gap in r²SCAN of a compound with moments on an open d shell can be several times too narrow.", "The ground state leaves out spin–orbit coupling, which is strong on Ru, and can change or remove the moments, and with them the order and any gap."]}, "run_times": {"this_property": ["Our DFT code, r²SCAN single point with Bader charges (8 atoms, 7×7×7 k-mesh, spin-polarised): 26 s on 16 vCPUs (AMD EPYC)."]}}